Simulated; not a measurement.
{"property": "hyperfine couplings of a paramagnetic defect, as ESR and ENDOR would see them", "host": "wurtzite AlN", "formula": "AlN", "defect": "K on a site of Al", "symbol": "K_Al", "charge": 1, "spin_S": "3/2", "method": "Every coupling is calculated by DFT, and not measured, in the plane-wave PAW program VASP 6.6.1 (a patched build), with the tensors as in Szász, Hornos, Marsman and Gali (Phys. Rev. B 88, 075202). Each is under its method's name: the screened hybrid HSE06; DD-PBE0, an unscreened hybrid with a share of 1/ε∞ = 0.236 of exact exchange (with ε∞ from r²SCAN in our DFT code); the meta-GGA r²SCAN; or the GGA PBEsol. With less exact exchange a trapped carrier tends to spread further. The cell has 160 sites, on r²SCAN's lattice from our DFT code, with the Γ point alone, a cutoff of 400 eV and the PAW files Al_GW, K_sv and N. The starting structure and the spin came from an earlier search over sites, shapes and spins, in r²SCAN and HSE06 in our DFT code. HSE06 relaxed it at that spin, aiming at forces under 0.05 eV/Å. Each method was then made self-consistent at that one structure and spin, from HSE06's orbitals. To show the one k-point's error, which is probably smaller in the hybrids, PBEsol was also run on a 2×2×2 Monkhorst–Pack mesh. The contact term includes VASP's perturbative term for the core's polarisation at N, which VASP finds with a GGA's potential in every method. It leaves out the frozen core's polarisation at Al and K. No zero-field splitting is given, since this method can't give one for spins on heavier atoms or on separate anions. The calculation is scalar-relativistic, with no spin–orbit coupling, and so has no g shift and no orbital term. It has no vibrations either. Nuclear spins, moments and abundances are from EasySpin's table, after Stone (IAEA INDC(NDS)-0658 and 0650).", "lab_check": "For nuclei other than transition-metal guests' own, the method passed its check against 73 measured couplings of 45 centres: HSE06's median error in a coupling's size was 7%, with 65 within 30%. DD-PBE0's was 7%, r²SCAN's 10% and PBEsol's 19%. HSE06's median error in 16 measured quadrupole couplings' sizes was 8%, and 58 of 71 centres had the point group of their source's model. Signs weren't checked, and many of the measured values were read from abstracts or from others' tables. Another 8 measured centres have no finished calculation.", "known_error": "In tests in HSE06 on a few centres, the largest coupling of the atom with the most spin changed by up to 7% in a cell twice as large (5 centres, in SiC, AlN, Si₃N₄ and HfO₂), by up to 3% with a higher cutoff and finer grids (9 centres), and by under 1% when relaxed further (10). In the first two of those tests, weaker couplings changed by up to 11% and 6%. All of those were at the Γ point. For five more centres in smaller cells of InGaZnO₄, In₂O₃ and ZnO, three of them at a mean-value point, the higher cutoff and finer grids changed none by over 4%. In narrower gaps the spin reaches further, and the errors are larger: for Se⁺ in Si, in PBEsol, 512 sites on a mesh changed the nearest Si's coupling by about 20%, and a weaker one by over a factor of two. Each PAW file was tested on a few small radicals or free ions, against all-electron X2C in PySCF in the same functional, with the coupling's operator by our own code. Each isotope below has VASP's error in a for the worst test with s-like spin, and for the worst with pure p or d spin, whose a comes from polarisation alone, where there was such a test. Those errors are percentages of the all-electron HSE06 value, and a positive one lies on the side away from zero. With p or d spin, much of r²SCAN's and PBEsol's difference from HSE06 in a is this error in the core's treatment, so b and the atoms' spins compare the functionals more fairly. The field gradients weren't tested in that way. Quadrupole couplings of B, Zn, Ga, Ge and In may be somewhat off. Searching 47 defects again, with three times the random moves, found a state that was over 0.1 eV lower at 5 of their 154 stable charges (3%), all in oxides.", "definitions": "Couplings are for H = S·A·I, with the state's whole spin S, and include the sign of the isotope's magnetic moment. The isotropic part a is the contact term. The axial part b is half of the dipolar principal value of largest size, so an axial tensor has a + 2b along its axis and a − b across it. At g = 2, 28.0 MHz splits a line by 1 mT. Vzz is the electric field gradient's principal value of largest size, and η is |Vxx − Vyy|/|Vzz|. In the methods other than HSE06, b and Vzz are from the principal values whose axes lie nearest to HSE06's. An atom's spin is the net spin, in electrons, of all the space that is nearer to it than to any other atom, so a vacancy's is shared among its neighbours. The parts by angular momentum are those within its PAW sphere, which misses much of a diffuse orbital and can take in some of a neighbour's. Places are in Å from the defect's middle. They and the axes are in the Cartesian frame of the primitive cell below. A small v is a vacancy.", "notes": ["The search's lowest state has opposed spins, whose couplings one determinant can't give, so the state with those spins parallel is given by our choice.", "Another state, with Sz = 1/2, was relaxed too, and in HSE06 lies 0.01 eV below this one, which is too close to tell which is the ground state. That one has opposed spins, and so is a mixture of spin states, whose own energies usually lie further apart.", "The quadrupole coupling of Al may be somewhat too small, through its PAW file."], "structure_in_HSE06": {"in_words": "One K lies on a 4-fold site of Al, with 5 N at 2.33 to 2.92 Å.", "atoms_as_element_x_y_z_spin": ["K 0.00 0.00 0.00 0.13", "N -1.93 1.13 -0.65 0.80", "N 0.00 -2.24 -0.65 0.80", "N 1.93 1.13 -0.65 0.80", "N 0.00 0.01 2.39 0.04"]}, "spin_on_all_atoms_by_element": {"HSE06": {"Al": 0.01, "K": 0.13, "N": 2.86}, "DD-PBE0": {"Al": 0.01, "K": 0.13, "N": 2.86}, "r²SCAN": {"Al": -0.01, "K": 0.13, "N": 2.87}, "PBEsol": {"Al": 0.05, "K": 0.14, "N": 2.81}, "PBEsol on the mesh": {"Al": 0.05, "K": 0.14, "N": 2.81}}, "isotopes": {"³⁹K": {"I": "3/2", "γ/2π_MHz/T": 1.989, "Q_barn": 0.0585, "natural_abundance_percent": 93.2581, "tests_on_radicals": {"with s-like spin": {"all_electron_a_in_HSE06_MHz": 217, "VASP's_error_percent": {"HSE06": -9, "r²SCAN": -9, "PBEsol": -7}}}}, "¹⁴N": {"I": "1", "γ/2π_MHz/T": 3.078, "Q_barn": 0.02044, "natural_abundance_percent": 99.632, "tests_on_radicals": {"with s-like spin": {"all_electron_a_in_HSE06_MHz": 127, "VASP's_error_percent": {"HSE06": 2, "r²SCAN": 13, "PBEsol": 5}}, "with pure p spin": {"all_electron_a_in_HSE06_MHz": 26.2, "VASP's_error_percent": {"HSE06": 6, "r²SCAN": 67, "PBEsol": 22}}, "VASP's_error_in_b_in_HSE06_percent": 3}}, "²⁷Al": {"I": "5/2", "γ/2π_MHz/T": 11.103, "Q_barn": 0.1466, "natural_abundance_percent": 100.0, "tests_on_radicals": {"with s-like spin": {"all_electron_a_in_HSE06_MHz": 640, "VASP's_error_percent": {"HSE06": -1, "r²SCAN": -5, "PBEsol": 0}}, "with pure p spin": {"all_electron_a_in_HSE06_MHz": -118, "VASP's_error_percent": {"HSE06": 4, "r²SCAN": 11, "PBEsol": -4}}, "VASP's_error_in_b_in_HSE06_percent": 0}}}, "about_the_shells": "No symmetry was imposed on the runs. The approximate point group has those of the crystal's operations that keep the nearby atoms within 0.07 Å (0.2 Å in a flexible network, if its bonds match), and the main spins and their couplings within 15%, in HSE06 or on a mesh if one was run. Spins and tensors are averaged over it, since the supercell and its k-point often have less symmetry than the defect. Where they split like nuclei by more than that, the group found is too low. A shell is the nuclei of one element that lie about as far from the defect's middle and whose principal values match within about 5% of the largest, by symmetry or by chance. Its values are their mean, and its place, neighbours and axis are those of one of them. Only the defect's own atoms, those with the most spin and the most strongly coupled are given, and none that lies nearly as close to the defect's image in the next cell. The values are for one frozen structure, whose spin can be gathered on fewer atoms than ESR finds. A real centre that hops or tunnels between like distortions shows their average, and one on another of the host's sites may differ.", "approximate_point_group": "C3v", "shells": [{"nucleus": "³⁹K", "count": 1, "role": "the defect's own", "place_Å": "0.00 0.00 0.00", "from_the_nearest_atom_with_the_most_spin_Å": 2.33, "neighbours": "5 N at 2.33 to 2.92 Å", "spin_on_each_atom": {"HSE06": 0.133, "DD-PBE0": 0.133, "r²SCAN": 0.131, "PBEsol": 0.135, "PBEsol on the mesh": 0.135}, "spin_in_its_sphere_in_HSE06": {"s": 0.008, "p": 0.053, "d": 0.034}, "isotropic_a_MHz": {"HSE06": 21.5, "DD-PBE0": 21.3, "r²SCAN": 16.7, "PBEsol": 3.16, "PBEsol on the mesh": 4.3}, "axial_b_MHz": {"HSE06": -1.71, "DD-PBE0": -1.71, "r²SCAN": -1.42, "PBEsol": -1.07, "PBEsol on the mesh": -1.13}, "principal_values_in_HSE06_MHz": [23.2, 23.2, 18.1], "axis_of_b_in_HSE06": "0.00 0.00 1.00", "quadrupole_coupling_eQVzz/h_MHz": {"HSE06": -6.63, "DD-PBE0": -6.61, "r²SCAN": -5.24, "PBEsol": -3.27, "PBEsol on the mesh": -3.49}, "η_in_HSE06": 0.0}, {"nucleus": "¹⁴N", "count": 3, "role": "the one with the most spin in HSE06", "place_Å": "0.00 -2.24 -0.65", "neighbours": "3 Al at 1.89 to 1.91 Å and 1 K at 2.33 Å", "spin_on_each_atom": {"HSE06": 0.805, "DD-PBE0": 0.802, "r²SCAN": 0.763, "PBEsol": 0.642, "PBEsol on the mesh": 0.649}, "spin_in_its_sphere_in_HSE06": {"s": 0.019, "p": 0.523}, "isotropic_a_MHz": {"HSE06": 7.72, "DD-PBE0": 7.54, "r²SCAN": 15.0, "PBEsol": 5.18, "PBEsol on the mesh": 5.25}, "core's_part_of_a_in_HSE06_MHz": -12.6, "axial_b_MHz": {"HSE06": 12.7, "DD-PBE0": 12.7, "r²SCAN": 12.3, "PBEsol": 10.1, "PBEsol on the mesh": 10.1}, "principal_values_in_HSE06_MHz": [33.1, -4.98, -4.97], "axis_of_b_in_HSE06": "0.00 0.95 0.31", "quadrupole_coupling_eQVzz/h_MHz": {"HSE06": 5.32, "DD-PBE0": 5.32, "r²SCAN": 4.97, "PBEsol": 3.98, "PBEsol on the mesh": 4.0}, "η_in_HSE06": 0.03}, {"nucleus": "²⁷Al", "count": 6, "place_Å": "-1.63 -2.78 0.13", "from_the_nearest_atom_with_the_most_spin_Å": 1.89, "neighbours": "4 N at 1.86 to 1.89 Å", "spin_on_each_atom": {"HSE06": -0.003, "DD-PBE0": -0.003, "r²SCAN": -0.005, "PBEsol": -0.001, "PBEsol on the mesh": -0.001}, "spin_in_its_sphere_in_HSE06": {"s": -0.003, "p": -0.006, "d": 0.004}, "isotropic_a_MHz": {"HSE06": -9.39, "DD-PBE0": -9.33, "r²SCAN": -9.33, "PBEsol": -7.16, "PBEsol on the mesh": -7.42}, "axial_b_MHz": {"HSE06": 0.26, "DD-PBE0": 0.26, "r²SCAN": 0.17, "PBEsol": 0.19, "PBEsol on the mesh": 0.19}, "principal_values_in_HSE06_MHz": [-9.74, -9.56, -8.87], "axis_of_b_in_HSE06": "0.86 0.27 -0.43", "quadrupole_coupling_eQVzz/h_MHz": {"HSE06": 4.65, "DD-PBE0": 4.65, "r²SCAN": 4.11, "PBEsol": 3.61, "PBEsol on the mesh": 3.63}, "η_in_HSE06": 0.92}, {"nucleus": "²⁷Al", "count": 3, "place_Å": "0.00 -1.85 -2.53", "from_the_nearest_atom_with_the_most_spin_Å": 1.91, "neighbours": "4 N at 1.86 to 1.91 Å", "spin_on_each_atom": {"HSE06": 0.001, "DD-PBE0": 0.001, "r²SCAN": -0.001, "PBEsol": 0.003, "PBEsol on the mesh": 0.003}, "spin_in_its_sphere_in_HSE06": {"s": -0.003, "p": -0.005, "d": 0.004}, "isotropic_a_MHz": {"HSE06": -7.59, "DD-PBE0": -7.54, "r²SCAN": -7.61, "PBEsol": -5.55, "PBEsol on the mesh": -5.7}, "axial_b_MHz": {"HSE06": 0.25, "DD-PBE0": 0.25, "r²SCAN": 0.19, "PBEsol": 0.2, "PBEsol on the mesh": 0.2}, "principal_values_in_HSE06_MHz": [-7.89, -7.79, -7.08], "axis_of_b_in_HSE06": "0.00 -0.57 0.82", "quadrupole_coupling_eQVzz/h_MHz": {"HSE06": 6.92, "DD-PBE0": 6.92, "r²SCAN": 6.42, "PBEsol": 5.93, "PBEsol on the mesh": 5.91}, "η_in_HSE06": 0.67}, {"nucleus": "¹⁴N", "count": 6, "place_Å": "4.70 0.91 -0.50", "from_the_nearest_atom_with_the_most_spin_Å": 2.77, "neighbours": "4 Al at 1.86 to 1.90 Å", "spin_on_each_atom": {"HSE06": 0.046, "DD-PBE0": 0.047, "r²SCAN": 0.051, "PBEsol": 0.059, "PBEsol on the mesh": 0.06}, "spin_in_its_sphere_in_HSE06": {"s": 0.002, "p": 0.034}, "isotropic_a_MHz": {"HSE06": 1.55, "DD-PBE0": 1.53, "r²SCAN": 1.83, "PBEsol": 0.99, "PBEsol on the mesh": 1.09}, "core's_part_of_a_in_HSE06_MHz": -0.84, "axial_b_MHz": {"HSE06": 0.92, "DD-PBE0": 0.92, "r²SCAN": 1.01, "PBEsol": 1.06, "PBEsol on the mesh": 1.07}, "principal_values_in_HSE06_MHz": [3.38, 0.64, 0.62], "axis_of_b_in_HSE06": "0.99 -0.09 0.06", "quadrupole_coupling_eQVzz/h_MHz": {"HSE06": -0.09, "DD-PBE0": -0.09, "r²SCAN": -0.07, "PBEsol": -0.04, "PBEsol on the mesh": -0.05}}, {"nucleus": "¹⁴N", "count": 1, "place_Å": "0.00 0.01 2.39", "from_the_nearest_atom_with_the_most_spin_Å": 3.78, "neighbours": "3 Al at 1.82 to 1.83 Å and 1 K at 2.39 Å", "spin_on_each_atom": {"HSE06": 0.037, "DD-PBE0": 0.038, "r²SCAN": 0.101, "PBEsol": 0.225, "PBEsol on the mesh": 0.211}, "spin_in_its_sphere_in_HSE06": {"s": 0.001, "p": 0.027}, "isotropic_a_MHz": {"HSE06": 0.5, "DD-PBE0": 0.48, "r²SCAN": 1.65, "PBEsol": 1.5, "PBEsol on the mesh": 1.41}, "core's_part_of_a_in_HSE06_MHz": -0.65, "axial_b_MHz": {"HSE06": 0.7, "DD-PBE0": 0.72, "r²SCAN": 1.7, "PBEsol": 3.59, "PBEsol on the mesh": 3.36}, "principal_values_in_HSE06_MHz": [1.89, -0.2, -0.2], "axis_of_b_in_HSE06": "0.00 0.00 1.00", "quadrupole_coupling_eQVzz/h_MHz": {"HSE06": -0.65, "DD-PBE0": -0.65, "r²SCAN": -0.12, "PBEsol": 1.03, "PBEsol on the mesh": 0.87}, "η_in_HSE06": 0.0}, {"nucleus": "¹⁴N", "count": 1, "place_Å": "0.00 0.01 -2.92", "from_the_nearest_atom_with_the_most_spin_Å": 3.19, "neighbours": "4 Al at 1.90 to 1.97 Å and 1 K at 2.92 Å", "spin_on_each_atom": {"HSE06": 0.022, "DD-PBE0": 0.022, "r²SCAN": 0.023, "PBEsol": 0.025, "PBEsol on the mesh": 0.026}, "spin_in_its_sphere_in_HSE06": {"s": 0.001, "p": 0.016}, "isotropic_a_MHz": {"HSE06": 0.8, "DD-PBE0": 0.79, "r²SCAN": 0.69, "PBEsol": 0.16, "PBEsol on the mesh": 0.2}, "core's_part_of_a_in_HSE06_MHz": -0.4, "axial_b_MHz": {"HSE06": 0.15, "DD-PBE0": 0.15, "r²SCAN": 0.1, "PBEsol": -0.02, "PBEsol on the mesh": 0.0}, "principal_values_in_HSE06_MHz": [1.1, 0.65, 0.65], "axis_of_b_in_HSE06": "0.00 0.00 1.00", "quadrupole_coupling_eQVzz/h_MHz": {"HSE06": 0.24, "DD-PBE0": 0.24, "r²SCAN": 0.22, "PBEsol": 0.12, "PBEsol on the mesh": 0.11}, "η_in_HSE06": 0.0}, {"nucleus": "²⁷Al", "count": 3, "place_Å": "-4.67 2.71 0.09", "from_the_nearest_atom_with_the_most_spin_Å": 3.25, "neighbours": "4 N at 1.88 to 1.90 Å", "spin_on_each_atom": {"HSE06": -0.001, "DD-PBE0": -0.001, "r²SCAN": -0.001, "PBEsol": 0.0, "PBEsol on the mesh": 0.0}, "isotropic_a_MHz": {"HSE06": 0.41, "DD-PBE0": 0.43, "r²SCAN": 0.4, "PBEsol": 0.39, "PBEsol on the mesh": 0.23}, "axial_b_MHz": {"HSE06": 0.27, "DD-PBE0": 0.27, "r²SCAN": 0.27, "PBEsol": 0.24, "PBEsol on the mesh": 0.25}, "principal_values_in_HSE06_MHz": [0.94, 0.18, 0.11], "axis_of_b_in_HSE06": "0.82 -0.48 -0.31", "quadrupole_coupling_eQVzz/h_MHz": {"HSE06": 1.8, "DD-PBE0": 1.8, "r²SCAN": 1.78, "PBEsol": 1.77, "PBEsol on the mesh": 1.74}, "η_in_HSE06": 0.42}], "agreement_between_methods": {"about": "Each is against HSE06. The overlap is 1 − Σ|s − s′|/Σ(|s| + |s′|) over all atoms, and is 1 where their spins are the same. The counts and the mean are over the shells above that have a principal value of 5 MHz or more in HSE06, and the mean is of the changes' sizes, in the principal value whose axis lies nearest to that of HSE06's largest. DD-PBE0 has nearly HSE06's share of exact exchange in this host, so their agreement is little test.", "DD-PBE0": {"overlap_of_the_atoms'_spins": 1.0, "shells_with_the_same_sign_of_a": "4 of 4", "same_strongest_shell": true, "mean_change_in_the_largest_principal_value_percent": 1}, "r²SCAN": {"overlap_of_the_atoms'_spins": 0.95, "shells_with_the_same_sign_of_a": "4 of 4", "same_strongest_shell": true, "mean_change_in_the_largest_principal_value_percent": 11}, "PBEsol": {"overlap_of_the_atoms'_spins": 0.84, "shells_with_the_same_sign_of_a": "4 of 4", "same_strongest_shell": true, "mean_change_in_the_largest_principal_value_percent": 39}}, "host_crystal": {"space_group": "P6_3mc", "primitive_cell_Å": ["3.1071 0.0000 0.0000", "-1.5536 2.6908 0.0000", "0.0000 0.0000 4.9789"], "supercell_matrix": [[-4, 0, 0], [1, -2, 2], [2, 5, 0]], "nearest_image_Å": 12.4}, "run_times": ["a rough start in PBEsol or PBEsol+U, an HSE06 relaxation, and the couplings in HSE06 and then in the three other methods, and in PBEsol on a mesh, in VASP (160 atoms): 3,063 s on 16 vCPUs (Intel Xeon).", "a rough start in PBEsol or PBEsol+U and an HSE06 relaxation of the other state, in VASP (160 atoms): 1,366 s on 16 vCPUs (Intel Xeon)."]}